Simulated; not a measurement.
{"formula": "LiAuS", "space_group": "Fddd", "property": "surface energy and band edges", "of": {"face": "(0 0 1)", "termination": "half a plane of Au, with Li at 0.26 Å beneath it as cut"}, "method": {"name": "r²SCAN on a slab", "program": "dft"}, "notes": ["The cut leaves half of one plane on each side, and a face that ends in a whole plane can have very different values.", "The slab is bare and stoichiometric. A learned potential (PET-OMat) chose its cut and starting positions, from which r²SCAN relaxed it.", "The values leave out spin–orbit coupling.", "The remaining notes are on the crystal's structure and ground state.", "The gap in r²SCAN is typically 20 to 30% too narrow, by our tests.", "With spin–orbit coupling a gap in r²SCAN is usually too narrow, so it needn't be nearer the real one than the gap without."], "caution": "Some of these results are doubtful; see the notes after them.", "values": {"surface_energy_J_per_m2": null, "ionisation_energy_eV": null, "electron_affinity_eV": null}, "structure": {"origin_choice": 2, "cell": {"a": 9.052, "b": 8.986, "c": 11.246}, "sites": [["Li", "16g", 0.125, 0.125, 0.4767], ["Au", "16c", 0, 0, 0], ["S", "16f", 0.125, 0.4123, 0.125]], "relaxed_in": "r²SCAN", "starting_structure": "a measured one from the Crystallography Open Database", "slab": {"atoms": 24, "thickness_A": 11.2, "surface_cell": {"a": 6.38, "b": 6.38, "gamma": 89.6}}}, "ground_state": {"method": "r²SCAN", "program": "dft", "energy_above_hull_meV_per_atom": 0, "magnetic_order": "none"}, "notes_on_the_results": {"notes": ["More than 3.5 Å below the face, neighbouring atoms move 0.5 Å against each other as the slab relaxes, so it may no longer be a piece of this crystal. So its figures are unreliable, and none is given as a value.", "The cut breaks 9.8 Li–S (2.54 Å) and 4.9 Au–S (2.32 Å) bonds per nm², besides 4.9 Li–Au (3.01 Å) contacts, for the two new faces together.", "The remaining notes are on the crystal's structure and ground state.", "Learned potentials relaxed some other structures of this formula and put them higher, and DFT didn't calculate them, so one may still be lower."], "on_the_method": {"known_error": "None applies, since it gives no value."}}, "run_times": {"this_property": ["The learned potential PET-OMat, first guess at the structure, which DFT may not use (12 atoms): 11 s on 4 vCPUs (AMD EPYC).", "The learned potential PET-OMat, screening and relaxations of candidate slabs, 3 runs (at most 128 atoms): from 70 s (1 face) to 12 min (12 faces) on 16 vCPUs (AMD EPYC), summing to 15 min.", "r²SCAN relaxation in a fixed cell, 2 runs (9 k-points, cell with vacuum): 49 s (24 atoms, 5 steps) and 65 s (36 atoms, 6 steps) on 4 vCPUs.", "r²SCAN relaxation in a fixed cell, 5 runs (cell with vacuum): from 35 s (48 atoms, 6 k-points, 8 steps) to 95 s (72 atoms, 6 k-points, 7 steps) on 16 vCPUs (Intel Xeon), summing to 5.8 min.", "r²SCAN single point, 6 runs: from 5 s (12 atoms, 54 k-points) to 54 s (24 atoms, 16 k-points, cell with vacuum) on 4 vCPUs, summing to 2.7 min.", "r²SCAN single point, 11 runs: from 10 s (48 atoms, 4 k-points, cell with vacuum) to 2.1 min (36 atoms, 72 k-points, cell with vacuum) on 16 vCPUs, summing to 5.3 min.", "r²SCAN single point with band energies, 3 runs (cell with vacuum): from 34 s to 92 s (both of those: 72 atoms, 6 k-points, bands at 17 k-points) on 16 vCPUs, summing to 3.3 min.", "r²SCAN single point with band energies, 2 runs (12 atoms, bands at 1 k-point): 8 s (32 k-points) and 10 s (4×4×4 k-mesh) on 4 vCPUs (Intel Xeon).", "HSE06 single point (12 atoms, 4×4×4 k-mesh): 19 s on 16 vCPUs (AMD EPYC).", "HSE06 single point, 2 runs (4 k-points, cell with vacuum): 50 s (36 atoms) and 94 s (48 atoms) on 16 vCPUs (Intel Xeon).", "Together these used 8.8 vCPU-hours.", "These runs were for 5 cuts of its faces together."]}}